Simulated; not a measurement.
{"formula": "KHF2", "space_group": "I4/mcm", "property": "the optical frequencies, with the atoms that move in each", "method": {"name": "lattice dynamics at Γ, starting from the crystal as relaxed in r²SCAN+D3", "program": "our DFT code", "run_in": "r²SCAN+D3", "as_run": ["Our DFT code calculated the vibrations at Γ by perturbation theory in r²SCAN+D3, for the relaxed crystal."], "in_general": "The harmonic frequencies at the zone centre of the primitive cell are calculated in the ground state's own method and magnetic order, for a metal or an insulator. They leave out the longitudinal shift, anharmonicity and the rest of the zone, so they can't show that a crystal is stable. Against 15 or more crystals' measurements, r²SCAN's and HSE06's highest frequency was typically 2 or 3% off, more if soft. Our DFT code gives the force constants, or VASP the forces on displaced atoms, from which our own scripts take them. The scripts impose the crystal's symmetry and the acoustic sum rule, and find the modes."}, "notes": ["Our DFT code calculated the vibrations at Γ by perturbation theory in r²SCAN+D3, for the relaxed crystal."], "structure": {"cell": {"a": 5.585, "c": 6.676}, "sites": [["K", "4a", 0, 0, 0.25], ["H", "4d", 0, 0.5, 0], ["F", "8h", 0.144, 0.644, 0]], "relaxed_in": "r²SCAN+D3", "starting_structure": "a measured one from the Crystallography Open Database"}, "values": {"lowest_optical_vibration_at_Γ_in_cm⁻¹": 98, "highest_vibration_at_Γ_without_the_longitudinal_shift_in_cm⁻¹": 1378}, "notes_on_the_results": {"notes": ["Optical vibrations at Γ in cm⁻¹, each with the element that has the largest share of its kinetic energy: 98 (×2, 52% K), 126 (97% F), 141 (×2, 70% F), 150 (63% K), 163 (100% F), 164 (×2, 52% F), 173 (50% K), 198 (×2, 77% F), 220 (63% F), 642 (100% F), 651 (100% F), 1213 (×2, 98% H), 1233 (98% H), 1286 (97% H), 1378 (×2, 98% H). In a polar crystal these are the transverse frequencies.", "Each element's frequency in cm⁻¹, if one of its atoms moved in every primitive cell, all in step, with the other atoms held, as a root mean square over sites and directions: K 137, H 1270 and F 328. The root mean square of all the frequencies at Γ, with the three acoustic ones as zero, is 680 cm⁻¹."]}, "run_times": {"this_calculation": ["Our DFT code, r²SCAN+D3 DFPT Γ-point phonons with their ground state (8 atoms, 5×5×5 k-mesh): 16 s on 16 vCPUs (AMD EPYC)."]}}